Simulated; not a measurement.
{"formula": "CuFeO2", "space_group": "P6_3/mmc", "property": "surface energy and band edges", "of": {"face": "(1 1 -2 0)", "termination": "CuFeO2, with CuFeO2 at 1.52 Å beneath it as cut"}, "method": {"name": "r²SCAN+U (U = 2.5 eV on Fe) on a slab, with HSE06 for the band edges that are marked so", "program": "dft", "known_error": "Magnets with a gap are untested, and on ten faces of other crystals ionisation energies were on average 0.8 eV too low in r²SCAN and 0.4 eV off in HSE06, and up to 1.7 and 1.1 too low. No slab in those tests had a U."}, "notes": ["The slab was started in the crystal's magnetic order, and no other was tried at the face.", "The band edges are the crystal's own, and leave out the face's states in the gap.", "The moments are sizes, for each element's outermost atoms, however deep those lie. Each is within a sphere whose radius is about 0.4 of its atom's shortest bond, so a change in that bond at the face changes the value by that alone.", "The cut breaks 13.3 Fe–O (2.03 to 2.04 Å) bonds per nm², for the two new faces together.", "With a U, the d or f electrons at a face may have several states, and no other was sought.", "The slab is bare and stoichiometric. A learned potential (PET-OMat) chose its cut and starting positions, from which r²SCAN+U relaxed it, with its middle held. A reconstruction may have been missed.", "The remaining notes are on the crystal's structure and ground state.", "r²SCAN binds monovalent Cu in oxides too weakly against divalent Cu and the metal, by about 0.1 eV for each Cu atom in our test against measurement. So it makes Cu₂O unstable against CuO and Cu, though the real one is stable.", "In our tests on oxides, the gap in r²SCAN with a U missed measured ones by 0.5 eV on average, and was about as often too wide as too narrow.", "r²SCAN+U can choose the wrong magnetic order, or give one to a crystal that really has none."], "caution": "Some of these results are doubtful; see the notes after them.", "structure": {"cell": {"a": 3.04, "c": 11.422}, "sites": [["Cu", "2c", "1/3", "2/3", 0.25], ["Fe", "2a", 0, 0, 0], ["O", "4f", "1/3", "2/3", 0.0901]], "relaxed_in": "r²SCAN+U (U = 2.5 eV on Fe)", "starting_structure": "a measured one from the Crystallography Open Database", "slab": {"atoms": 192, "thickness_A": 18.2, "surface_cell": {"a": 10.56, "b": 11.42, "gamma": 90.0}}}, "values": {"surface_energy_J_per_m2": 1.03, "ionisation_energy_eV": 4.77, "electron_affinity_eV": 3.73, "ionisation_energy_hse06_eV": 5.3, "electron_affinity_hse06_eV": 3.47, "gap_at_face_eV": 0.91, "empty_surface_states_below_conduction_bottom_eV": 0.13, "tensile_surface_stress_averaged_over_directions_N_per_m": 0.6, "outer_atoms_move_out_from_slab_middle_A": {"Cu": -0.15, "Fe": -0.19, "O": -0.02}, "moment_within_spheres_of_topmost_atoms_μB": {"Fe": 3.68}, "their_moment_within_spheres_in_the_crystal_μB": {"Fe": 3.99}}, "ground_state": {"method": "r²SCAN+U", "program": "dft", "energy_above_hull_meV_per_atom": 12, "magnetic_order": "antiferromagnetic"}, "notes_on_the_results": {"notes": ["Another cut of this face, which the learned potential puts about as low or lower, wasn't calculated to the end or failed a check.", "The remaining notes are on the crystal's structure and ground state.", "In its magnetic order, a distortion strains the crystal by up to 0.2%, which is averaged out in the structure that is given."]}, "run_times": {"this_property": ["The learned potential PET-OMat, first guess at the structure, which DFT may not use (32 atoms): 9 s on 4 vCPUs (AMD EPYC).", "The learned potential PET-OMat, screening and relaxations of candidate slabs, 6 runs: from 9 s (at most 96 atoms) to 4.5 min (at most 170 atoms, 5 faces) on 16 vCPUs, summing to 11 min.", "r²SCAN+U relaxation in a fixed cell, 7 runs (spin-polarised, cell with vacuum): from 53 s (32 atoms, 12 k-points, 5 steps) to 36 min (128 atoms, 12 k-points, 6 steps) on 16 vCPUs, summing to 65 min.", "r²SCAN+U relaxation in a fixed cell, 3 runs (spin-polarised, cell with vacuum): from 20 min (192 atoms, 12 k-points, 6 steps) to 27 min (192 atoms, 16 k-points, 5 steps) on 32 vCPUs (Intel Xeon), summing to 68 min.", "r²SCAN+U single point, 12 runs (spin-polarised): from 31 s (32 atoms, 12 k-points, cell with vacuum) to 54 min (128 atoms, 30 k-points, cell with vacuum) on 16 vCPUs (Intel Xeon), summing to 2.0 h.", "r²SCAN+U single point, 2 runs (192 atoms, spin-polarised, cell with vacuum): 32 min (30 k-points) and 43 min (25 k-points) on 32 vCPUs (Intel Xeon).", "r²SCAN+U single point with band energies, 2 runs (spin-polarised, cell with vacuum): 4.0 min (64 atoms, 30 k-points, bands at 23 k-points) and 13 min (192 atoms, 9 k-points, bands at 12 k-points) on 16 vCPUs.", "r²SCAN+U single point with band energies (32 atoms, 24 k-points, bands at 1 k-point, spin-polarised): 62 s on 4 vCPUs (Intel Xeon).", "HSE06 single point with band energies (32 atoms, 24 k-points, bands at 4 k-points, spin-polarised): 96 s on 32 vCPUs (AMD EPYC).", "HSE06 single point, 2 runs (spin-polarised, cell with vacuum): 4.1 min (32 atoms, 12 k-points) and 27 min (128 atoms, 4 k-points) on 16 vCPUs (Intel Xeon).", "Together these used 143 vCPU-hours.", "These runs were for 4 cuts of its faces together."]}}